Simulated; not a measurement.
{"formula": "GdCrSO6", "space_group": "P-31c", "property": "Mössbauer parameters", "of": {"nucleus": "155Gd"}, "method": {"name": "r²SCAN", "program": "dft", "known_error": "In our tests its isomer shifts missed 17 measured ones by 0.02 mm/s on average, of a range of 0.7."}, "notes": ["The parameters are for atoms at rest. Velocities are for the γ ray of 86.5 keV. They are calculated without the U, on the structure and in the magnetic order that r²SCAN+U gave. The coupling is eQVzz, for the ground level's tabulated quadrupole moment Q of +1270 mb (Stone, IAEA, INDC(NDS)-0833, 2021).", "The isomer shift is against a source in SmPd₃, from the density at the nucleus by a straight line that is fitted to the measured shifts of 17 sites. Thirteen of those sites are in closely related silicides, and none is in an oxide. In our tests on three metals, Vzz was 0.4 to 1.6 times the measured one.", "Spin–orbit coupling is left out, which can move the gradients at and beside Gd. In our tests it moved some heavy elements' by next to nothing, and Bi's in Bi₂Se₃ by over half.", "The gradients are those of the magnetic state, whose order, uneven filling of the orbitals or slight distortion can give a site a gradient or an asymmetry that the structure's symmetry forbids.", "The remaining notes are on the crystal's structure and ground state.", "In our tests on oxides, the gap in r²SCAN with a U missed measured ones by 0.5 eV on average, and was about as often too wide as too narrow.", "r²SCAN+U can choose the wrong magnetic order, or give one to a crystal that really has none."], "structure": {"cell": {"a": 4.862, "c": 9.633}, "sites": [["Gd", "2b", 0, 0, 0], ["Cr", "2c", "1/3", "2/3", 0.25], ["S", "2d", "2/3", "1/3", 0.25], ["O", "12i", 0.0439, 0.394, 0.6497]], "relaxed_in": "r²SCAN+U (U = 1 eV on Cr)", "starting_structure": "a calculated one from the Open Quantum Materials Database"}, "values": {"sites": {"Gd": {"isomer_shift_mm_per_s": 0.56, "quadrupole_coupling_mm_per_s": -6.45, "Vzz_1e21_V_per_m2": -14.7, "asymmetry": 0.0, "Vzz_axis": "along c"}}}, "ground_state": {"method": "r²SCAN+U", "program": "dft", "energy_above_hull_meV_per_atom": 315, "magnetic_order": "antiferromagnetic"}, "notes_on_the_results": {"notes": ["No hyperfine field is given, since in our tests at Eu and Gd its contact part was 3 to 8 times the whole measured field."]}, "run_times": {"this_property": ["r²SCAN single point, 2 runs (36 atoms, spin-polarised): 18 s (24 k-points) and 28 s (96 k-points) on 16 vCPUs (Intel Xeon).", "r²SCAN single point with electric field gradients (36 atoms, 96 k-points, spin-polarised): 66 s on 16 vCPUs (Intel Xeon).", "Together these used 30 vCPU-minutes."]}}